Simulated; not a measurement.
{"formula": "Cs3YSb2Te6", "space_group": "C2/m", "property": "electric field gradients and quadrupole couplings", "method": {"name": "r²SCAN+rVV10", "program": "dft", "known_error": "In our tests on 74 crystals, 83 quadrupole couplings of various elements lay typically 10% from the measured ones, and within 25% four times in five, though small ones can be far off."}, "notes": ["The gradients are for atoms at rest. Vzz is the tensor's principal value of largest size. A coupling is the size of eQVzz/h, for the isotope's tabulated quadrupole moment Q (Stone, IAEA, INDC(NDS)-0833, 2021). A site's number counts its element's sites in the structure's order.", "Spin–orbit coupling is left out, which can move the gradients at and beside Sb and Te. In our tests it moved some heavy elements' by next to nothing, and Bi's in Bi₂Se₃ by over half.", "The remaining notes are on the crystal's structure and ground state.", "The gap in r²SCAN+rVV10 is typically 20 to 30% too narrow, by our tests.", "With spin–orbit coupling a gap in r²SCAN+rVV10 is usually too narrow, so it needn't be nearer the real one than the gap without."], "values": {"sites": {"Cs1": {"Vzz_1e21_V_per_m2": -10.7, "asymmetry": 0.03, "isotope": "133Cs", "quadrupole_coupling_size_MHz": 0.884, "highest_NQR_line_MHz": 0.189}, "Cs2": {"Vzz_1e21_V_per_m2": -10.5, "asymmetry": 0.03, "isotope": "133Cs", "quadrupole_coupling_size_MHz": 0.875, "highest_NQR_line_MHz": 0.187}, "Y": {"Vzz_1e21_V_per_m2": 1.84, "asymmetry": 0.04}, "Sb": {"Vzz_1e21_V_per_m2": -1.23, "asymmetry": 0.01, "Vzz_axis": "at 57° to its shortest bond (to Te)", "isotope": "121Sb", "quadrupole_coupling_size_MHz": 16.2, "highest_NQR_line_MHz": 4.85}, "Te1": {"Vzz_1e21_V_per_m2": -23.3, "asymmetry": 0.2}, "Te2": {"Vzz_1e21_V_per_m2": -23.2, "asymmetry": 0.19}}}, "structure": {"cell": {"a": 7.817, "b": 13.54, "c": 9.217, "beta": 106.42}, "sites": [["Cs", "2a", 0, 0, 0], ["Cs", "4g", 0, 0.3338, 0], ["Y", "2d", 0, 0.5, 0.5], ["Sb", "4h", 0, 0.1667, 0.5], ["Te", "4i", 0.2287, 0, 0.6894], ["Te", "8j", 0.2305, 0.3328, 0.6898]], "relaxed_in": "r²SCAN+rVV10", "starting_structure": "a calculated one from the Alexandria database"}, "ground_state": {"method": "r²SCAN+rVV10", "program": "dft", "energy_above_hull_meV_per_atom": 17, "magnetic_order": "none"}, "notes_on_the_results": {"notes": ["By Löwdin's projections, Sb's p orbital along the axis of Vzz holds 0.87 electrons, and the two across it 0.86 each on average. These counts move charge from anions to cations, so they compare only between sites with like neighbours, and to about 0.03 electron. In our tests an imbalance of under 0.2 electron followed the gradient poorly."]}, "run_times": {"this_property": ["r²SCAN+rVV10 single point with electric field gradients (12 atoms, 100 k-points): 19 s on 16 vCPUs (Intel Xeon).", "r²SCAN+rVV10 single point (12 atoms, 100 k-points): 27 s on 16 vCPUs (Intel Xeon).", "Together these used 12 vCPU-minutes."]}}